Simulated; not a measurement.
{"formula": "SrAs", "space_group": "P-6m2", "property": "electric field gradients and quadrupole couplings", "method": {"name": "r²SCAN+rVV10", "program": "dft", "known_error": "In our tests on 74 crystals, 83 quadrupole couplings of various elements lay typically 10% from the measured ones, and within 25% four times in five, though small ones can be far off."}, "notes": ["The gradients are for atoms at rest. Vzz is the tensor's principal value of largest size. A coupling is the size of eQVzz/h, for the isotope's tabulated quadrupole moment Q (Stone, IAEA, INDC(NDS)-0833, 2021). A site's number counts its element's sites in the structure's order."], "caution": "The crystal's structure or ground state is in some doubt; see the notes after the results.", "values": {"sites": {"Sr1": {"Vzz_1e21_V_per_m2": -0.25, "asymmetry": 0.0, "isotope": "87Sr", "quadrupole_coupling_size_MHz": 1.86, "highest_NQR_line_MHz": 0.31}, "Sr2": {"Vzz_1e21_V_per_m2": -1.51, "asymmetry": 0.0, "isotope": "87Sr", "quadrupole_coupling_size_MHz": 11.2, "highest_NQR_line_MHz": 1.86}, "As": {"Vzz_1e21_V_per_m2": 33.9, "asymmetry": 0.0, "Vzz_axis": "along c (towards a neighbouring As)", "isotope": "75As", "quadrupole_coupling_size_MHz": 255, "highest_NQR_line_MHz": 127}}}, "structure": {"cell": {"a": 4.836, "c": 6.056}, "sites": [["Sr", "1a", 0, 0, 0], ["Sr", "1d", "1/3", "2/3", 0.5], ["As", "2i", "2/3", "1/3", 0.2167]], "relaxed_in": "r²SCAN+rVV10", "starting_structure": "a calculated one from the Alexandria database"}, "ground_state": {"method": "r²SCAN+rVV10", "program": "dft", "energy_above_hull_meV_per_atom": 31, "magnetic_order": "none"}, "notes_on_the_results": {"notes": ["By Löwdin's projections, As's p orbital along the axis of Vzz holds 0.92 electrons, and the two across it 1.46 each on average. These counts move charge from anions to cations, so they compare only between sites with like neighbours, and to about 0.03 electron. In our tests such counts followed large changes of a gradient, but not always those of about 10%.", "The remaining notes are on the crystal's structure and ground state.", "The crystal lies 31 meV per atom above another structure of this formula, one from the Materials Project in space group P-62m.", "In r²SCAN+rVV10, a gap as narrow as this crystal's is often half the real one, or less."]}, "run_times": {"this_property": ["r²SCAN+rVV10 single point with electric field gradients (4 atoms, 384 k-points): 8 s on 4 vCPUs (AMD EPYC).", "r²SCAN+rVV10 single point (4 atoms, 384 k-points): 10 s on 4 vCPUs (AMD EPYC).", "Together these used 72 vCPU-seconds."]}}